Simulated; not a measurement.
{"formula": "CaYAuTe3", "space_group": "P2_1/m", "property": "band gap under pressure", "method": {"name": "r²SCAN+rVV10, from cells of slightly less and more volume with the shape and atoms relaxed, at 0 K", "program": "dft", "known_error": "In our tests of r²SCAN on nine mostly stiff crystals without moments, the gap's dE/d ln V was on average 1.0 eV from the measured one and its dE/dP 7 meV per GPa, though a soft crystal's error per GPa can be many times that."}, "notes": ["The slopes leave out spin–orbit coupling, which can change them.", "The remaining notes are on the crystal's structure and ground state.", "Without spin–orbit coupling, a narrow gap in r²SCAN+rVV10 of a compound of Sb, Te, Hg or Tl can be too wide as well as too narrow."], "values": {"gap_slope_with_pressure_meV_per_GPa": -51.5, "gap_slope_with_log_volume_eV": 2.18, "least_direct_gap_slope_with_log_volume_eV": 2.68, "hydrostatic_bulk_modulus_GPa": 42.2}, "structure": {"cell": {"a": 8.352, "b": 4.255, "c": 10.148, "beta": 103.1}, "sites": [["Ca", "2e", 0.209, 0.25, 0.2808], ["Y", "2e", 0.6814, 0.25, 0.1737], ["Au", "2e", 0.0927, 0.25, 0.586], ["Te", "2e", 0.0659, 0.25, 0.8524], ["Te", "2e", 0.5881, 0.25, 0.8557], ["Te", "2e", 0.7128, 0.25, 0.4776]], "relaxed_in": "r²SCAN+rVV10", "starting_structure": "a calculated one from the Open Quantum Materials Database"}, "ground_state": {"method": "r²SCAN+rVV10", "program": "dft", "energy_above_hull_meV_per_atom": 32, "band_gap_eV": 0.43, "band_gap_with_spin_orbit_eV": 0.34, "magnetic_order": "none"}, "notes_on_the_results": {"notes": ["With 2% less and more volume (steps of 0.02 in ln V), and the shape and atoms relaxed, the pressure changes by +0.89 and −0.80 GPa, which is a bulk modulus of 42.2 GPa. Each 1% of volume changes a by 0.45%, b by 0.25% and c by 0.29%, and the angles too.", "The r²SCAN+rVV10 gap changes by −44 meV when squeezed and by +43 meV when stretched, so dE/d ln V is 2.18 eV and dE/dP is −51.5 meV per GPa.", "The least direct gap changes by −56 meV when squeezed and by +51 meV when stretched, so its dE/d ln V is 2.68 eV and its dE/dP is −63.4 meV per GPa."]}, "run_times": {"this_property": ["r²SCAN+rVV10 relaxation in a fixed cell, 9 runs (12 atoms, 120 k-points): from 18 s (4 steps) to 31 s (6 steps) on 16 vCPUs (AMD EPYC), summing to 3.5 min.", "r²SCAN+rVV10 single point with band energies, 3 runs (12 atoms, bands at 46 k-points): from 11 s (72 k-points) to 12 s (60 k-points) on 16 vCPUs (AMD EPYC), summing to 34 s.", "Together these used 66 vCPU-minutes."]}}